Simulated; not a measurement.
{"formula": "Ag2HfBr6", "space_group": "R-3", "property": "band gap", "method": {"name": "HSE06, without phonons or spin–orbit coupling, but for the values that name the coupling", "program": "dft", "known_error": "In our tests on nine compounds of Cu with an early transition metal, HSE06 was usually too wide, by 0.3 eV on average, and in two such oxides of Ag it was within 0.25."}, "notes": ["HSE06's band edges were sought on its k-mesh, at points where the ground state's bands lie at or near their edges, and where its own levels pointed to a narrower gap. So a place that symmetry doesn't fix is usually taken from those bands, and is only rough.", "The change that spin–orbit coupling makes to the gap is from HSE06 made self-consistent with it.", "Coordinates of k are in the reciprocal axes of the conventional cell."], "values": {"band_gap_eV": 3.61, "gap_type": "indirect", "valence_top_at": "near k = (0.28, −0.19, 0.05)", "conduction_bottom_at": "zone-boundary point k = (0.5, 0, 0.5)", "least_direct_gap_eV": 3.74, "least_direct_gap_at": "zone-boundary point k = (0, 0.5, 1)", "band_gap_with_spin_orbit_eV": 3.47, "least_direct_gap_with_spin_orbit_eV": 3.7}, "structure": {"cell": {"a": 6.863, "c": 18.431}, "sites": [["Ag", "6c", 0, 0, 0.1982], ["Hf", "3a", 0, 0, 0], ["Br", "18f", 0.0044, 0.375, 0.748]], "relaxed_in": "r²SCAN+rVV10", "starting_structure": "a calculated one from the Alexandria database"}, "ground_state": {"method": "r²SCAN+rVV10", "program": "dft", "energy_above_hull_meV_per_atom": 5, "band_gap_eV": 2.76, "band_gap_with_spin_orbit_eV": 2.64, "magnetic_order": "none"}, "run_times": {"this_property": ["HSE06 single point with band energies, 2 runs (9 atoms): 12 s (16 k-points, bands at 3 k-points) and 28 s (50 k-points, bands at 5 k-points) on 16 vCPUs (Intel Xeon).", "HSE06+SOC single point with band energies (9 atoms, 16 k-points, bands at 3 k-points): 2.5 min on 16 vCPUs (Intel Xeon).", "Together these used 50 vCPU-minutes."]}}